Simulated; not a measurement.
{"formula": "SrHfS3", "space_group": "Pnma", "property": "point defect", "of": {"defect": "Co on Hf's site"}, "method": {"name": "r²SCAN supercell at one k-point, searched from several starting structures in PBEsol, corrected for its size, and set against HSE06's band edges", "program": "VASP 6.6.1, with our DFT code for the band edges and the permittivity, and pydefect 0.10.1 for the correction", "known_error": "Twenty-nine levels of Ti to Cu, nearly all in tetrahedral semiconductors, were 0.2 eV from measured ones on average, but both in gaps of over 3.5 eV were 0.8 too high; formation energies were 0.5 eV off for Schottky and Frenkel pairs, nearly all in halides, and a like calculation of neutral oxygen vacancies was 0.8 eV off."}, "notes": ["Charges from +3 to −3 were calculated, in a supercell of 60 atoms whose images lie 9.8 Å apart. There, at one mean-value k-point, away from Γ, VASP relaxed 40 defect structures with PBEsol, and then, with r²SCAN, the best at each charge that the defect held. A relaxation stops, often at its first step in the second functional, once it is predicted to gain under 4 meV more in the first or 8 meV in the second, and that gain is counted. One that runs out of steps may have up to 50 meV left. The size correction (after Kumagai and Oba) uses a static permittivity of 36 to 40 by axis.", "The remaining notes are on the crystal's structure and ground state.", "The gap in r²SCAN is typically 20 to 30% too narrow, by our tests.", "With spin–orbit coupling a gap in r²SCAN is usually too narrow, so it needn't be nearer the real one than the gap without."], "caution": "Some of these results are doubtful; see the notes after them.", "structure": {"cell": {"a": 7.088, "b": 9.746, "c": 6.741}, "sites": [["Sr", "4c", 0.0768, 0.25, 0.4768], ["Hf", "4a", 0, 0, 0], ["S", "4c", 0.4823, 0.25, 0.5941], ["S", "8d", 0.1981, 0.548, 0.694]], "relaxed_in": "r²SCAN", "starting_structure": "a calculated one from the Materials Project"}, "values": {"host_band_gap_eV": 2.32, "stable_charges": [3, 2, -2, -3], "transition_levels": [{"charges": "+3/+2", "above_valence_band_eV": 0.45, "below_conduction_band_eV": 1.87}, {"charges": "+2/-2", "above_valence_band_eV": 0.96, "below_conduction_band_eV": 1.36}, {"charges": "-2/-3", "above_valence_band_eV": 2.2, "below_conduction_band_eV": 0.12}], "formation_energy_with_fermi_level_at_valence_band_top_eV": {"+3": -0.4, "+2": 0.05, "+1": 1.74, "0": 2.63, "-1": 3.17, "-2": 3.89, "-3": 6.09}, "formation_energy_with_fermi_level_in_mid_gap_eV": 1.56, "growth_for_these_energies": {"favours_the_defect": "most", "chemical_potentials_from_elements_at_0_K_eV": {"Co": -1.38, "Hf": -5.52}, "in_equilibrium_with": ["solid SrS from the Materials Project", "solid CoS₂ from the Materials Project"]}, "unpaired_electrons": {"+3": 4, "+2": 3, "-2": 3, "-3": 2}, "capture_of_a_carrier": {"charge_before": -1, "captures": "electron", "zero_phonon_line_eV": 1.61, "relaxation_energy_eV": 0.41, "mean_phonon_energy_meV": 36, "huang_rhys_factor": 11.5, "classical_barrier_to_nonradiative_capture_eV": 0.88, "emission_peak_if_radiative_eV": 1.2, "emission_width_at_300_K_eV": 0.37}}, "ground_state": {"method": "r²SCAN", "program": "our DFT code", "energy_above_hull_meV_per_atom": 7, "magnetic_order": "none"}, "notes_on_the_results": {"notes": ["Aligned by the mean electrostatic potential, HSE06's valence-band top lies 0.35 eV below r²SCAN's, and its conduction-band bottom 0.14 eV above r²SCAN's, whose gap is 1.83 eV with the supercell's settings. These values leave out spin–orbit coupling, which narrows the ground state's gap by 0.11 eV. Unless it is said below, a deep level stays put while those edges move, so its depth changes by that edge's shift.", "The level (+2/−2) takes more than one electron at once (negative U), and there the charge +1 lies 0.73 eV higher, 0 lies 0.66 eV higher and −1 lies 0.25 eV higher.", "At a charge of −2, with three unpaired electrons and 88% of the atoms' spin on one Co, it has 6 S at 2.50 to 2.56 Å, where Hf had 6 S at 2.52 to 2.55 Å. At a charge of −3, with two unpaired electrons and 93% of the atoms' spin on one Co, it has 6 S at 2.48 to 2.58 Å, where Hf had 6 S at 2.52 to 2.55 Å. At a charge of +2, with three unpaired electrons and 86% of the atoms' spin on one Co, it has 4 S at 2.23 to 2.29 Å, where Hf had 6 S at 2.52 to 2.55 Å (of which 2 S are now 3.12 to 3.22 Å away), and lies 0.8 Å off the site, and one S atom has moved 2.0 Å off its site, and two S have formed a bond of 2.07 Å. At a charge of +3, with four unpaired electrons and 73% of the atoms' spin on one Co, it has 4 S at 2.14 to 2.33 Å, where Hf had 6 S at 2.52 to 2.55 Å (of which 2 S are now 3.19 to 3.31 Å away), and lies 1.0 Å off the site, and one S atom has moved 2.1 Å off its site, and two S have formed a bond of 2.07 Å.", "At a charge of +1 it or the atoms near it can rearrange, but the best such structure that was found misses being stable by 0.73 eV where it comes nearest: it has 6 S at 2.22 to 2.49 Å, where Hf had 6 S at 2.52 to 2.55 Å, and 2 S atoms have moved 0.7 to 0.8 Å off their sites, and two S have formed a bond of 2.07 Å.", "At a charge of −1 the defect can capture an electron from the conduction-band bottom, which frees 1.61 eV. The atoms then move, by 1.9 amu^½ Å in mass-weighted distance, and give 0.41 eV to phonons, so the emission peaks at 1.20 eV. Of that relaxation, 0.19 eV is the correction for the cell's size, mostly for the ions' polarisation beyond it. The motion and its forces are only those within the cell. By the forces that set off that motion, the phonons' mean energy is 36 meV, and so the Huang–Rhys factor is 12. That makes the band 0.29 eV wide at half its height in the cold, and 0.37 eV at 300 K. The two states' parabolas cross 0.88 eV up, which is the classical barrier to capture without light. Any error in HSE06's gap passes into these energies. This capture is at the level (−1/−2), 0.71 eV above the valence-band top and 1.61 eV below the conduction-band bottom. That isn't among the levels above, since the state at a charge of −1 misses being stable by 0.25 eV where it comes nearest. In that state, with two unpaired electrons and 84% of the atoms' spin on one Co, it has 6 S at 2.42 to 2.57 Å, where Hf had 6 S at 2.52 to 2.55 Å. Stiff modes rule the phonons' mean energy, so the Huang–Rhys factor is a lower bound. This isn't the light of a transition within Co's own d or f shells, which wasn't calculated. In our tests in GaN, this method's emission peaks were 0.15 to 0.9 eV too low.", "Where Co has a partly filled d or f shell, its levels are less sure, since r²SCAN misplaces such a shell. That near the conduction-band bottom, and at so high a charge, (−2/−3) may not lie in the gap at all, given the error of the correction for the cell's size.", "With the Fermi level less than 0.13 eV above the valence-band top, or less than 0.38 eV below the conduction-band bottom, its energy is below zero, so it would form until it had pushed the Fermi level back.", "The level (−2/−3) lies inside r²SCAN's own conduction band, and would leave the gap if it moved with that edge to HSE06's. Only the nearest neighbours are listed, so longer bonds may be left out.", "The remaining notes are on the crystal's structure and ground state.", "The crystal lies 7 meV per atom above another structure of this formula, one from OQMD in space group Pnma too but with its atoms arranged differently."]}, "run_times": {"this_property": ["Our DFT code, r²SCAN single point (20 atoms, 24 k-points): 33 s on 4 vCPUs (AMD EPYC).", "Our DFT code, HSE06 single point with band energies (20 atoms, 24 k-points, bands at 5 k-points): 4.3 min on 16 vCPUs (AMD EPYC).", "Our DFT code, r²SCAN single point with band energies (20 atoms, 54 k-points, bands at 4 k-points): 37 s on 4 vCPUs (AMD EPYC).", "Our DFT code, r²SCAN DFPT Γ-point phonons, permittivity and Born charges with their ground state (20 atoms, 36 k-points, further k-points of its own for the field's response): 3.1 min on 16 vCPUs (AMD EPYC).", "pydefect, finite-size charge corrections, 47 runs: 2 to 3 s each on 4 vCPUs (AMD EPYC), summing to 1.8 min.", "Its runs, timed or not, include those on the perfect crystal, and any on an element, but not those behind its hull of competing phases."]}}